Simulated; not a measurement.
{"formula": "Cd4SeS3", "space_group": "Pmn2_1", "property": "Seebeck coefficient against doping and temperature", "of": {"carriers": "holes"}, "method": {"name": "Boltzmann equation at a constant relaxation time, on HSE06's bands with spin–orbit coupling, as our own script fitted them to its levels and r²SCAN's", "program": "The DFT code and BoltzTraP2 26.3.1", "known_error": "In our only tests with gaps over 1 eV in r²SCAN, on three oxides and TiCoSb, whose gaps reach 2.2 eV, it fell short of all 14 measured coefficients, typically by a third. Our checks add no k-points between the lines that a note describes, so a value can occasionally be off by several times what they show, above all where many bands cross near an edge, as in a supercell."}, "notes": ["Each mass is that of one parabolic band with as many holes and the same conductivity or Seebeck coefficient.", "The values without an axis are for grains of all orientations side by side.", "While one sign of carrier conducts, the coefficient depends on how the relaxation time changes with energy, and not on its length. The second set of values has scattering in proportion to the density of states, which in doped crystals missed measurements by more, nearly always falling short, and sometimes had the wrong sign.", "Doping only moves the Fermi level in the static crystal's bands, which is crude at 10²¹ per cm³. Phonon drag and polarons are left out, and whether the crystal can be so doped or so heated isn't calculated.", "The remaining notes are on the crystal's structure and ground state.", "The gap in r²SCAN+rVV10 is typically 20 to 30% too narrow, by our tests."], "values": {"net_doping_per_cm3": [1e+18, 1e+19, 1e+20, 1e+21], "seebeck_coefficient_microvolt_per_K": {"300 K": [534, 338, 162, 62], "600 K": [646, 449, 259, 111], "900 K": [711, 513, 319, 147]}, "seebeck_coefficient_with_scattering_by_density_of_states_microvolt_per_K": {"300 K": [452, 262, 107, 32], "600 K": [567, 370, 186, 62], "900 K": [633, 435, 244, 90]}, "seebeck_coefficient_by_axis_microvolt_per_K": {"a": {"300 K": [522, 328, 157, 60], "600 K": [639, 441, 253, 105], "900 K": [704, 506, 312, 141]}, "b": {"300 K": [536, 340, 162, 62], "600 K": [646, 448, 258, 110], "900 K": [710, 512, 317, 144]}, "c": {"300 K": [548, 351, 167, 66], "600 K": [655, 458, 267, 118], "900 K": [721, 523, 328, 155]}}, "conductivity_over_relaxation_time_1e18_per_ohm_m_s": {"300 K": [0.025, 0.25, 2.4, 22], "600 K": [0.023, 0.23, 2.3, 21], "900 K": [0.022, 0.22, 2.2, 21]}, "conductivity_over_relaxation_time_by_axis_1e18_per_ohm_m_s": {"a": {"300 K": [0.03, 0.29, 2.7, 22], "600 K": [0.025, 0.25, 2.5, 22], "900 K": [0.023, 0.23, 2.3, 21]}, "b": {"300 K": [0.025, 0.25, 2.4, 21], "600 K": [0.023, 0.23, 2.3, 21], "900 K": [0.022, 0.22, 2.2, 20]}, "c": {"300 K": [0.021, 0.21, 2.2, 21], "600 K": [0.021, 0.21, 2.1, 21], "900 K": [0.021, 0.21, 2.1, 21]}}, "fermi_level_below_the_valence_band_top_eV": {"300 K": [-0.09, -0.03, 0.05, 0.22], "600 K": [-0.24, -0.12, 0.01, 0.21], "900 K": [-0.43, -0.25, -0.06, 0.18]}, "conductivity_mass_in_electron_masses": {"300 K": [1.1, 1.1, 1.2, 1.3], "600 K": [1.2, 1.2, 1.2, 1.3], "900 K": [1.3, 1.3, 1.3, 1.4]}, "seebeck_mass_in_electron_masses": {"300 K": [1.4, 1.4, 1.5, 2.1], "600 K": [1.6, 1.6, 1.7, 2.0], "900 K": [1.8, 1.8, 1.8, 2.0]}, "highest_power_factor_over_relaxation_time_1e10_W_per_m_K2_s": {"300 K": 8.4, "600 K": 26, "900 K": 45}, "doping_at_that_power_factor_per_cm3": {"300 K": 1e+21, "600 K": 1e+21, "900 K": 1e+21}, "seebeck_coefficient_at_that_power_factor_microvolt_per_K": {"300 K": 62, "600 K": 111, "900 K": 147}, "with_a_coefficient_of_at_least_100_microvolt_per_K": {"highest_power_factor_over_relaxation_time_1e10_W_per_m_K2_s": {"300 K": 6.9}, "doping_at_that_power_factor_per_cm3": {"300 K": 3e+20}, "seebeck_coefficient_at_that_power_factor_microvolt_per_K": {"300 K": 101}}, "gap_of_these_bands_eV": 2.0}, "structure": {"cell": {"a": 8.371, "b": 7.25, "c": 6.812}, "sites": [["Cd", "2a", 0, 0.163, 0], ["Cd", "2a", 0, 0.8217, 0.4838], ["Cd", "4b", 0.2439, 0.6624, 0.9828], ["Se", "2a", 0, 0.1649, 0.6116], ["S", "2a", 0, 0.8295, 0.1113], ["S", "4b", 0.2491, 0.3342, 0.1104]], "relaxed_in": "r²SCAN+rVV10", "starting_structure": "a calculated one from the Alexandria database"}, "ground_state": {"method": "r²SCAN+rVV10", "program": "dft", "energy_above_hull_meV_per_atom": 2, "magnetic_order": "none"}, "notes_on_the_results": {"notes": ["The bands are r²SCAN's, corrected by a fit to HSE06's own levels at 36 k-points. Near the edges the fit misses a point that is left out of it by about 4 meV, on average.", "The bands have a gap of 2.00 eV, against a gap of 1.48 eV in r²SCAN with spin–orbit coupling.", "Within 0.3 eV of their top, the valence bands have maxima at Γ (one valley), at Γ (one valley, 0.03 eV lower) and at Γ (one valley, 0.18 eV lower).", "The sums count the calculated bands' states within 1.2 eV of the band edges, with BoltzTraP2's limit on the Fermi function's argument (fd._FD_XMAX) set to 60. For the second set, our script finds the mean squared velocity at each energy in bins of 0.005 meV, on up to eight randomly shifted k-meshes.", "BoltzTraP2 interpolated the bands from 357 k-points that symmetry leaves distinct, and misses further points near the edges by about 1 meV. The crystal's lattice planes lie up to 8.4 Å apart, so each k-point near a band edge was put on a line of 12 across the zone, at right angles to those planes. As a check, the sums were repeated with lines of half as many, and with a Fourier series that is smoother from one line to the next, each time with other random shifts. That changes the given tables of Seebeck coefficients and conductivities by 4% or less, with a coefficient's size taken as at least 86 μV/K and at most 500.", "The highest power factor is sought among the dopings of 10¹⁷ to 10²¹ per cm³ that give the coefficient the carriers' own sign, and leave the Fermi level within 0.5 eV of the gap. At 300, 600 and 900 K it is still rising at one of those limits. At 300 K its coefficient is under 100 μV/K in size, so the carriers' own conduction of heat would leave a poor thermoelectric."]}, "run_times": {"this_property": ["r²SCAN single point, 2 runs (16 atoms): 15 s (24 k-points) and 40 s (96 k-points) on 4 vCPUs (AMD EPYC).", "r²SCAN single point with band energies (16 atoms, 24 k-points, bands at 72 k-points): 18 s on 16 vCPUs (AMD EPYC).", "r²SCAN single point with band energies (16 atoms, 24 k-points, bands at 5 k-points): 21 s on 4 vCPUs (AMD EPYC).", "r²SCAN+SOC single point with band energies, 5 runs (16 atoms, 24 k-points): from 15 s (bands at 6 k-points) to 56 s (bands at 55 k-points) on 16 vCPUs, summing to 3.0 min.", "Gaussian-process model of a hybrid's correction to the bands, 3 runs: 2 to 3 s each on 4 vCPUs (AMD EPYC), summing to 7 s.", "HSE06+SOC single point with band energies, 5 runs (16 atoms, 12 k-points, bands at 6 k-points, light settings): 99 s to 3.5 min each on 32 vCPUs, summing to 11 min.", "r²SCAN+SOC single point with band energies, 4 runs (16 atoms, 24 k-points, bands at 66 k-points): 93 s to 4.9 min each on 16 vCPUs (Intel Xeon), summing to 13 min.", "BoltzTraP2, band interpolation and Boltzmann transport, 3 runs (16 atoms, 18 bands): from 19 s to 22 s (both of those: 357 irreducible k-points) on 4 vCPUs (AMD EPYC), summing to 62 s.", "BoltzTraP2, band interpolation and search for valleys (16 atoms, 18 bands, 99 irreducible k-points): 6 s on 4 vCPUs (AMD EPYC).", "Together these used 10 vCPU-hours."]}}